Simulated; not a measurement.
{"formula": "Fr2CaSnCl6", "space_group": "Fm-3m", "property": "Mössbauer parameters", "of": {"nucleus": "119Sn"}, "method": {"name": "r²SCAN+rVV10", "program": "dft", "known_error": "In our tests its isomer shifts missed 27 measured ones by 0.12 mm/s on average, and its splittings were typically a quarter off, and too large for tin(II)."}, "notes": ["The parameters are for atoms at rest. Velocities are for the γ ray of 23.87 keV.", "The isomer shift is against CaSnO₃ or SnO₂, from the density at the nucleus by a straight line that is fitted to the measured shifts of 27 sites. How well it ranks similar crystals hasn't been tested.", "The values leave out spin–orbit coupling.", "The remaining notes are on the crystal's structure and ground state.", "Nearly all the compounds of Fr from which the hull is built are copies of like elements' compounds, so a missing competing phase is likelier than usual.", "The gap of a halide in r²SCAN+rVV10 is typically 25 to 35% too narrow, by our tests.", "With spin–orbit coupling a gap in r²SCAN+rVV10 is usually too narrow, so it needn't be nearer the real one than the gap without."], "structure": {"cell": {"a": 10.956}, "sites": [["Fr", "8c", 0.25, 0.25, 0.25], ["Ca", "4a", 0, 0, 0], ["Sn", "4b", 0.5, 0.5, 0.5], ["Cl", "24e", 0.2455, 0, 0]], "relaxed_in": "r²SCAN+rVV10", "starting_structure": "a guess, made by putting other elements into another crystal's structure, with its cell estimated from like compounds, by learned potentials and a fit to DFT's volumes"}, "values": {"sites": {"Sn": {"isomer_shift_mm_per_s": 4.42, "quadrupole_splitting_mm_per_s": 0}}}, "ground_state": {"method": "r²SCAN+rVV10", "program": "dft", "energy_above_hull_meV_per_atom": 21, "magnetic_order": "none"}, "notes_on_the_results": {"notes": ["By Löwdin's projections, Sn's valence shell holds 1.93 s and 1.34 p electrons. These counts move charge from anions to cations, so they compare only between sites with like neighbours, and to about 0.03 electron. In a few test crystals an s electron was worth about +3.6 mm/s of shift, and a p electron −0.4."]}, "run_times": {"this_property": ["r²SCAN+rVV10 single point with electric field gradients (10 atoms, 5×5×5 k-mesh): 29 s on 4 vCPUs (Intel Xeon).", "r²SCAN+rVV10 single point (10 atoms, 5×5×5 k-mesh): 35 s on 4 vCPUs (Intel Xeon).", "Together these used 4.3 vCPU-minutes."]}}